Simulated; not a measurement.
{"formula": "YScB4", "space_group": "Immm", "property": "Bader charges", "method": {"name": "r²SCAN, with Bader's analysis of the density", "program": "our DFT code", "known_error": "In our tests on over 100 crystals, our DFT code's and VASP's mean charges of an element differed by 0.01 e in the median, and by about 0.3 e at most, in perchlorates, where our DFT code's match a calculation with all the electrons."}, "notes": ["A Bader charge is not an oxidation state: in a salt it's usually smaller, and in an alloy it also counts how the atoms share the space.", "Our own script averages the atoms' charges, and gives any maximum of the density on a bond between two like atoms of a non-metal or metalloid to those atoms.", "Electrons between the atoms, as in an electride, count as an atom's unless the density has a maximum there."], "structure": {"cell": {"a": 3.223, "b": 5.582, "c": 7.435}, "sites": [["Y", "2a", 0, 0, 0], ["Sc", "2c", 0.5, 0.5, 0], ["B", "8l", 0, 0.3337, 0.2482]], "relaxed_in": "r²SCAN", "starting_structure": "a calculated one from the Alexandria database"}, "values": {"mean_charges_e": {"Y": 1.64, "Sc": 1.6, "B": -0.81}, "mean_basin_volumes_Å3": {"Y": 12.7, "Sc": 10.1, "B": 11.0}}, "ground_state": {"method": "r²SCAN", "program": "our DFT code", "energy_above_hull_meV_per_atom": 42, "magnetic_order": "none"}, "notes_on_the_results": {"notes": ["The remaining notes are on the crystal's structure and ground state.", "Another structure of this formula, one from OQMD in space group P6/mmm, lies 28 meV per atom below the crystal."]}, "run_times": {"this_property": ["Our DFT code, r²SCAN single point with Bader charges (6 atoms, 1,215 k-points): 19 s on 4 vCPUs (Intel Xeon)."]}}